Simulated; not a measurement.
{"formula": "MgSiAsP", "space_group": "Cc", "property": "point defect", "of": {"defect": "C on As's site"}, "method": {"name": "DD-RSH-CAM supercell at one k-point, with the atoms held where r²SCAN left them after a search in PBEsol, and corrected for its size", "program": "VASP 6.6.1, with our DFT code for the band gap and the permittivities, and pydefect 0.10.1 for the correction", "known_error": "Four deep acceptors' levels were 0.4 to 1.2 eV deeper than measured."}, "notes": ["Charges from +1 to −1 were calculated, in a supercell of 48 atoms whose images lie 10.5 Å apart. There, at one mean-value k-point, away from Γ, VASP relaxed six defect structures with PBEsol, and then, with r²SCAN, the best at each charge that the defect held. A relaxation stops, often at its first step in the second functional, once it is predicted to gain under 4 meV more in the first or 8 meV in the second, and that gain is counted. One that runs out of steps may have up to 50 meV left. The size correction (after Kumagai and Oba) uses a static permittivity of 10.4 to 10.7 by axis.", "VASP then ran DD-RSH-CAM on four of the defect's structures and on the perfect cell, with the atoms held. Those are the states that were stable in r²SCAN or might become so, and the hybrid hasn't tested any other charge. The valence-band top is the perfect cell's highest level, moved by r²SCAN's step from its k-point to the true top, and the gap of 2.0 eV is DD-RSH-CAM's by our DFT code. DD-RSH-CAM's share of exact exchange falls from 100% at short range to 12% at long range, which is the inverse of the crystal's electronic permittivity, and is half way between at 0.4 Å.", "The remaining notes are on the crystal's structure and ground state.", "The gap in r²SCAN is typically 20 to 30% too narrow, by our tests."], "caution": "Some of these results are doubtful; see the notes after them.", "structure": {"cell": {"a": 8.232, "b": 8.232, "c": 6.594, "beta": 127.78}, "sites": [["Mg", "4a", 0, 0.1317, 0], ["Si", "4a", 0.0118, 0.3802, 0.4996], ["As", "4a", 0.1519, 0.1429, 0.7494], ["P", "4a", 0.1127, 0.3969, 0.2502]], "relaxed_in": "r²SCAN", "starting_structure": "a calculated one from the Open Quantum Materials Database"}, "values": {"stable_charges": null, "transition_levels": null}, "ground_state": {"method": "r²SCAN", "program": "our DFT code", "energy_above_hull_meV_per_atom": 2, "magnetic_order": "none"}, "notes_on_the_results": {"notes": ["Its levels in DD-RSH-CAM aren't settled, since at a charge of +1 a carrier has a wide orbital, which in so small a cell gains up to 0.2 eV too much by exchange with itself.", "Counting from the valence-band top, the study from r²SCAN's energies, in HSE06's gap of 1.9 eV, has (0/−1) at 0.15 eV. That puts (0/−1) 1.72 eV below HSE06's conduction-band bottom. That study's energy at a charge of 0 isn't plain r²SCAN's, whose self-interaction tends to spread a carrier. The trapped hole's energy is taken from its orbital, as calculated in the same structure without that carrier.", "These further numbers aren't settled. By DD-RSH-CAM's own states, at +1, 0 and −1, (+1/0) lies 0.08 eV above the valence-band top, and (0/−1) lies 0.33 eV above the valence-band top. The energy of so spread a hole depends on the cell. At its one k-point, the perfect crystal's highest filled level lies 0.22 eV below the valence-band top, and the hole gains up to 0.22 eV by exchange with itself. At a charge of 0 another structure lies 0.03 eV lower, but there a carrier has a wide orbital, which in so small a cell gains too much by exchange with itself."]}, "run_times": {"this_property": ["Our DFT code, r²SCAN DFPT permittivity and Born charges with their ground state (8 atoms, 80 k-points, further k-points of its own for the field's response): 27 s on 16 vCPUs (AMD EPYC).", "Our DFT code, RPA@r²SCAN dielectric matrix at one q-point with its ground state (8 atoms, 4 k-points, 737 empty bands, 150 eV screening cutoff): 37 s on 16 vCPUs (AMD EPYC).", "Our DFT code, DD-RSH-CAM single point (8 atoms, 60 k-points): 44 s on 16 vCPUs (AMD EPYC).", "Our DFT code, DD-RSH-CAM's screened stand-in single point with band energies (8 atoms, 60 k-points, bands at 4 k-points): 59 s on 16 vCPUs (AMD EPYC).", "Our DFT code, r²SCAN single point (8 atoms, 60 k-points): 7 s on 4 vCPUs (AMD EPYC).", "Our DFT code, HSE06 single point with band energies (8 atoms, 60 k-points, bands at 4 k-points): 65 s on 16 vCPUs (AMD EPYC).", "Our DFT code, r²SCAN single point with band energies (8 atoms, 5×5×5 k-mesh, bands at 4 k-points): 13 s on 4 vCPUs (AMD EPYC).", "Our DFT code, r²SCAN DFPT Γ-point phonons, permittivity and Born charges with their ground state (8 atoms, 80 k-points, further k-points of its own for the field's response): 46 s on 16 vCPUs (AMD EPYC).", "pydefect, finite-size charge corrections, 11 runs: 1 to 3 s each on 4 vCPUs (AMD EPYC), summing to 25 s.", "Its runs, timed or not, include those on the perfect crystal, and the semilocal search for the defect's structures."]}}